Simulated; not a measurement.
{"title": "GeH₄(g) + H* → GeH₃* + H₂(g), at a surface Si atom on H-covered Si(110)", "sort": "exchange with a surface group", "process": "epitaxy on Si from the vapour, or its doping, pretreatment or contamination", "equation": "GeH₄(g) + H* → GeH₃* + H₂(g)", "surface": "H-covered Si(110): unreconstructed. Each dangling bond bears H. The site is a surface Si atom. In the equation, * marks a group on the surface.", "molecules": ["germane"], "series": [{"series": "exchange with a surface group, as the reaction changes (crystal: Si; face: (110); cover of the other sites: H; at a surface Si atom)", "what_changes": "the reaction", "here": "GeH₄(g) + H* → GeH₃* + H₂(g)"}, {"series": "exchange with a surface group, as the face changes (reaction: GeH₄(g) + H* → GeH₃* + H₂(g); crystal: Si; cover of the other sites: H)", "what_changes": "the face", "here": "(110), at a surface Si atom"}, {"series": "exchange with a surface group, as the crystal changes (reaction: GeH₄(g) + H* → GeH₃* + H₂(g); face: (110); cover of the other sites: H)", "what_changes": "the crystal", "here": "Si, at a surface Si atom"}], "method": {"slab": "The slab has 5 atomic layers, and was built at the bulk's r²SCAN+rVV10 lattice constants. Its lowest layer is held, as is the underside's ending of H. The top's reconstruction and cover were chosen, and weren't tested against others. For this record DFT relaxed all but the 24 held atoms of the slab's 84 (Si₆₀H₂₄), in a periodic cell of 11.53 by 10.87 Å at 90° (1.25 nm²) that is 30 Å high.", "dft": "Plane-wave PAW DFT in our DFT code, with a cutoff of 510 eV (around which the plane waves fade out), a 2×2 mesh of k-points shifted from Γ by 0.5 and 0.5 of a step, Gaussian smearing of 0.02 eV and a dipole correction. Each gas is one molecule in a box, at the same cutoff. Structures were converged on r²SCAN+rVV10's own forces, to 0.03 eV/Å unless a doubt says otherwise, by our optimiser, in which a learned potential only chooses the next point. Each energy is then a single point with a search for lower electronic states, magnetic ones included. The values in HSE06-D3(BJ), rev-vdW-DF2, RPBE and ωB97M-V are such single points on r²SCAN+rVV10's structures, and not those methods' own minima or saddles. RPBE has no dispersion term, so can put a state that dispersion binds, as it does a large adsorbed molecule, far too high.", "search": "Paths were searched with the potential PET-MAD (PET-MAD-S 1.6, learned from r²SCAN without spin), with D3(BJ) added. From 2 choices of reacting atoms it relaxed 112 poses with the bonds half made, tried to climb from 16 of them to saddles, and drove the bonds from 10 other starts, and found 17 paths, repeats included. The choices were of these sorts: the two bonds swap partners; the molecule's Ge atom gives one of its own H atoms to the leaving group, and takes the surface's. 2 of the lowest paths were then tried in DFT. The record gives one that runs downhill from the gas if there is one, and otherwise the lowest, preferring those without side reactions. Each saddle has a negative curvature in DFT, and was followed down on both sides. A lower path, or another reaction altogether, may exist. Any barrier between the gas and the path's start wasn't searched for in DFT.", "clusters": "A value “on a cluster” is the slab's in ωB97M-V, plus the named method's less ωB97M-V's on H14GeSi4, which is cut from each structure around the reacting atoms, with H on its 7 cut bonds. A gas is its own cluster. Those runs are our DFT code's, all-electron and scalar-relativistic, with the functionals in x2c-TZVPPall with added diffuse functions, and with no counterpoise correction. CCSD(T) is on restricted Hartree–Fock orbitals, with a frozen core and frozen natural orbitals, in x2c-TZVPPall, and MP2 adds the step to x2c-QZVPPall with diffuse functions, without extrapolating. Whatever the cluster leaves out, such as most of a molecule's binding by dispersion, stays the hybrid's. As a test of the cut, the change from r²SCAN+rVV10 to ωB97M-V in the barrier differs by 0.00 eV between cluster and slab, or 0% of that value.", "zero_point_terms": "They are harmonic, from the vibrations of 12 atoms at and around the reacting bonds, with all the others held. Each is for r²SCAN+rVV10's own states, and needn't suit a method whose value is between others.", "warnings": "The optimiser's points go through the program's interface for dynamics, which can warn of a trajectory's energy whenever the search jumps to an unrelated structure. A real change of electronic state at a given structure shows against its single point, and is then listed as a doubt."}, "known_errors": ["This sort of step hasn't been checked against measurements. Where 17 of our saddles' energies from the gas were set against experiments, mostly for small molecules on silicon and metals, r²SCAN+rVV10 was off by 0.38 eV on average (70% of their mean size), and too low in 16. On the same structures the error was 0.30 eV (55%) in rev-vdW-DF2, 0.28 eV (51%) in RPBE.", "In 94 random steps of this kind, a second search with two to four times the tries found a path more than 0.1 eV lower, or one with no barrier, in 6, where barriers averaged 1.0 eV. Six slower ones hadn't ended, and neither search can find a mechanism that wasn't among its routes.", "On our structures, mostly of non-metals, VASP's single points repeated 133 of r²SCAN+rVV10's barriers to 0.008 eV on average (1% of their mean size), and 159 reaction energies to 0.012 eV (1%). A finer k-mesh moved such values by under 0.01 eV on average (under 1%), and by 0.17 eV at most.", "Energies are electronic ones, extrapolated to no smearing, with no zero-point, thermal or entropy terms and no spin–orbit coupling. They hold for this slab and coverage, and the slab's size wasn't varied for this case."], "reacting_bonds": {"site_and_mechanism": "the molecule's Ge atom gives one of its own H atoms to the leaving group, and takes the surface's", "bonds_to_form": ["Ge85–Si5", "Ge85–H83", "H87–H86"], "bonds_to_break": ["Ge85–H86", "Ge85–H87", "Si5–H83"]}, "outcome": "Three saddles were found on the path.", "values": [{"quantity": "barrier", "definition": "The energy of saddle 1 less that of the path's start. It's the path's largest rise from a minimum to a later saddle.", "eV": {"r²SCAN+rVV10": 2.07, "CCSD(T) on a cluster": 2.22, "HSE06-D3(BJ)": 2.15, "rev-vdW-DF2": 1.93, "RPBE": 1.99, "ωB97M-V": 2.24}, "agreement": "The slab's 4 methods with dispersion span 0.31 eV, or 15% of r²SCAN+rVV10's value.", "zero_point_term_to_add_eV": {"r²SCAN+rVV10": -0.12}}, {"quantity": "saddle's energy from the gas", "definition": "The energy of saddle 1 less that of the reactants apart. It's negative where the saddle lies below the gas's level.", "eV": {"r²SCAN+rVV10": 1.92, "CCSD(T) on a cluster": 2.03, "HSE06-D3(BJ)": 1.93, "rev-vdW-DF2": 1.78, "RPBE": 2.07, "ωB97M-V": 2.05}, "agreement": "The slab's 4 methods with dispersion agree on the sign, and span 0.27 eV, or 14% of r²SCAN+rVV10's value. RPBE, without dispersion, has the same sign as r²SCAN+rVV10.", "zero_point_term_to_add_eV": {"r²SCAN+rVV10": -0.09}}, {"quantity": "reverse barrier", "definition": "The energy of saddle 1 less that of the path's end. It's the largest such rise on the way back from the path's end.", "eV": {"r²SCAN+rVV10": 2.17, "CCSD(T) on a cluster": 2.3, "HSE06-D3(BJ)": 2.31, "rev-vdW-DF2": 2.07, "RPBE": 1.97, "ωB97M-V": 2.28}, "agreement": "The slab's 4 methods with dispersion span 0.24 eV, or 11% of r²SCAN+rVV10's value.", "zero_point_term_to_add_eV": {"r²SCAN+rVV10": -0.03}}, {"quantity": "largest rise", "definition": "Each method's own largest rise from one state to a later one, between the reactants and the products, among the states that it calculated. In r²SCAN+rVV10 it's from the path's start to saddle 1.", "eV": {"r²SCAN+rVV10": 2.07, "CCSD(T) on a cluster": 2.22, "HSE06-D3(BJ)": 2.15, "rev-vdW-DF2": 1.93, "RPBE": 2.07, "ωB97M-V": 2.24}, "agreement": "The slab's 4 methods with dispersion span 0.31 eV, or 15% of r²SCAN+rVV10's value.", "zero_point_term_to_add_eV": {"r²SCAN+rVV10": -0.12}}, {"quantity": "adsorption energy", "definition": "The energy of the path's start less that of the reactants apart. It's negative where the gas binds, before it reacts. Only places near the reacting sites were searched.", "eV": {"r²SCAN+rVV10": -0.15, "CCSD(T) on a cluster": -0.18, "HSE06-D3(BJ)": -0.22, "rev-vdW-DF2": -0.15, "RPBE": 0.09, "ωB97M-V": -0.19}, "agreement": "The slab's 4 methods with dispersion agree on the sign, and span 0.07 eV, or 47% of r²SCAN+rVV10's value. RPBE, without dispersion, has the opposite sign to r²SCAN+rVV10.", "zero_point_term_to_add_eV": {"r²SCAN+rVV10": 0.03}}, {"quantity": "reaction energy", "definition": "The energy of the products apart less that of the reactants apart. It's negative where the step releases energy. The surface after was relaxed from this path's end, and may not be in its lowest form.", "eV": {"r²SCAN+rVV10": -0.22, "CCSD(T) on a cluster": -0.22, "HSE06-D3(BJ)": -0.33, "rev-vdW-DF2": -0.25, "RPBE": 0.09, "ωB97M-V": -0.18}, "agreement": "The slab's 4 methods with dispersion agree on the sign, and span 0.15 eV, or 68% of r²SCAN+rVV10's value. RPBE, without dispersion, has the opposite sign to r²SCAN+rVV10.", "zero_point_term_to_add_eV": {"r²SCAN+rVV10": -0.1}}, {"quantity": "reaction energy before anything leaves", "definition": "The energy of the path's end less that of the reactants apart.", "eV": {"r²SCAN+rVV10": -0.25, "CCSD(T) on a cluster": -0.27, "HSE06-D3(BJ)": -0.38, "rev-vdW-DF2": -0.29, "RPBE": 0.11, "ωB97M-V": -0.23}, "agreement": "The slab's 4 methods with dispersion agree on the sign, and span 0.15 eV, or 60% of r²SCAN+rVV10's value. RPBE, without dispersion, has the opposite sign to r²SCAN+rVV10.", "zero_point_term_to_add_eV": {"r²SCAN+rVV10": -0.06}}, {"quantity": "desorption energy of what leaves", "definition": "The energy of the products apart less that of the path's end. It includes the surface's relaxation afterwards, and no barrier to it was searched for.", "eV": {"r²SCAN+rVV10": 0.03, "CCSD(T) on a cluster": 0.05, "HSE06-D3(BJ)": 0.05, "rev-vdW-DF2": 0.05, "RPBE": -0.01, "ωB97M-V": 0.05}, "agreement": "The slab's 4 methods with dispersion agree on the sign, and span 0.02 eV.", "zero_point_term_to_add_eV": {"r²SCAN+rVV10": -0.04}}], "rate_constants": {"about": "log₁₀ of rates in s⁻¹ over one saddle at one site, by harmonic transition-state theory. Each takes its method's energies, and r²SCAN+rVV10's quantum vibrations of the atoms that the zero-point terms cover, with those under 50 cm⁻¹ raised to that. The spread is that of the methods with dispersion. It isn't the whole error, since tunnelling, other paths, anharmonic motion and the other atoms' entropy are left out. None is given where a barrier is too low for the theory, or from a molecule that the method binds by under 3kT. They haven't been checked against measurements, and aren't rates of growth or etching.", "tables": [{"of": "From the gas over saddle 1. It's for a free site and an ideal gas at 1 Torr, and holds while adsorbed molecules mostly desorb again. None is given where they would mostly fill the site.", "rates": [{"celsius": 400, "log10_per_second": {"r²SCAN+rVV10": -9.2, "CCSD(T) on a cluster": -10.0, "HSE06-D3(BJ)": -9.2, "rev-vdW-DF2": -8.1, "RPBE": -10.3, "ωB97M-V": -10.1}, "spread_in_decades": 2.0}, {"celsius": 600, "log10_per_second": {"r²SCAN+rVV10": -5.8, "CCSD(T) on a cluster": -6.4, "HSE06-D3(BJ)": -5.8, "rev-vdW-DF2": -4.9, "RPBE": -6.6, "ωB97M-V": -6.5}, "spread_in_decades": 1.6}, {"celsius": 800, "log10_per_second": {"r²SCAN+rVV10": -3.6, "CCSD(T) on a cluster": -4.1, "HSE06-D3(BJ)": -3.6, "rev-vdW-DF2": -2.9, "RPBE": -4.3, "ωB97M-V": -4.2}, "spread_in_decades": 1.3}, {"celsius": 1000, "log10_per_second": {"r²SCAN+rVV10": -2.1, "CCSD(T) on a cluster": -2.5, "HSE06-D3(BJ)": -2.1, "rev-vdW-DF2": -1.5, "RPBE": -2.6, "ωB97M-V": -2.5}, "spread_in_decades": 1.0}]}, {"of": "From the path's start over saddle 1. The molecule can desorb instead, so this doesn't rank gases by how readily they react.", "rates": [{"celsius": 400, "log10_per_second": {"r²SCAN+rVV10": null, "CCSD(T) on a cluster": null, "HSE06-D3(BJ)": -1.9, "rev-vdW-DF2": null, "RPBE": null, "ωB97M-V": null}}]}]}, "notes": ["Where two minima follow each other on the path, the saddle between them wasn't located. They can differ in conformation or in bonding."], "states": {"about": "All of these are r²SCAN+rVV10's, unless a key names another method. An atom's number is its place in the cell, and a bonded neighbour is any atom within about 1.3 times the sum of the covalent radii, which at a saddle can be a mere contact. Energies count from the surface before the step, with any arriving gas far away. An imaginary wavenumber is from DFT's curvature along a direction that the optimiser's model gave, so its size is a lower limit. Stiff vibrations are the harmonic ones above 1300 cm⁻¹, of the atoms around the reacting bonds alone. Bader's charges are left out where their basins were doubtful, and on a slab with covalent bonds between like atoms, where their signs can mislead. Löwdin's are on another scale, and are too positive by the electrons that their orbitals miss, as their mean shows. A slab's gap and edges are those of the whole thin slab at its k-points, surface states and underside included, so they aren't the material's own. Those points omit Γ, so they can overstate even the slab's gap, and serve only to compare states. Where a molecule has no bound empty level, its LUMO is a state of its box. The dipole is the whole cell's, and is positive where its positive end is on top.", "in_order": [{"state": "the surface before the step", "is": "a minimum", "lengths_Å": {"Si5–H83": 1.5}, "stiff_vibrations_per_cm": [2146, 2147, 2152], "bonded_neighbours_Å": {"Si5": "H83 1.50, Si2 2.34, Si3 2.34, Si17 2.35", "H83": "Si5 1.50"}, "loewdin_charges_e": {"Si5": 0.14, "H83": -0.05, "mean of all atoms": 0.04}, "gap_eV": {"r²SCAN+rVV10": 2.07, "HSE06-D3(BJ)": 2.5}, "band_edges_from_the_vacuum_eV": {"r²SCAN+rVV10": {"highest_filled": -5.29, "lowest_empty": -3.23}, "HSE06-D3(BJ)": {"highest_filled": -5.52, "lowest_empty": -3.02}}, "dipole_e_Å": 0.0}, {"state": "the arriving gas", "is": "a molecule of GeH₄", "lengths_Å": {"H87–H86": 2.48, "Ge85–H86": 1.52, "Ge85–H87": 1.52}, "stiff_vibrations_per_cm": [2165, 2175, 2176, 2176], "bonded_neighbours_Å": {"Ge85": "H86 1.52, H89 1.52, H88 1.52, H87 1.52", "H86": "Ge85 1.52", "H87": "Ge85 1.52"}, "loewdin_charges_e": {"Ge85": 0.39, "H86": -0.04, "H87": -0.04, "mean of all atoms": 0.04}, "homo_lumo_gap_eV": {"r²SCAN+rVV10": 8.5, "HSE06-D3(BJ)": 8.66}}, {"state": "the path's start", "is": "a minimum", "energy_eV": -0.15, "lengths_Å": {"Ge85–Si5": 4.0, "Ge85–H83": 3.04, "H87–H86": 2.48, "Ge85–H86": 1.52, "Ge85–H87": 1.52, "Si5–H83": 1.49}, "stiff_vibrations_per_cm": [2148, 2150, 2153, 2155, 2164, 2167, 2169], "bonded_neighbours_Å": {"Si5": "H83 1.49, Si2 2.34, Si3 2.35, Si17 2.35", "H83": "Si5 1.49", "Ge85": "H87 1.52, H86 1.52, H89 1.52, H88 1.52", "H86": "Ge85 1.52", "H87": "Ge85 1.52"}, "loewdin_charges_e": {"Si5": 0.14, "H83": -0.06, "Ge85": 0.37, "H86": -0.05, "H87": -0.04, "mean of all atoms": 0.04}, "gap_eV": {"r²SCAN+rVV10": 2.07, "HSE06-D3(BJ)": 2.5}, "dipole_e_Å": 0.01}, {"state": "saddle 1", "is": "a saddle", "energy_eV": 1.92, "lengths_Å": {"Ge85–Si5": 4.08, "Ge85–H83": 3.16, "H87–H86": 1.26, "Ge85–H86": 1.56, "Ge85–H87": 1.7, "Si5–H83": 1.49}, "angles_deg": {"H86–Ge85–Si5": 64, "H87–Ge85–Si5": 81, "H83–Si5–Ge85": 43, "H86–Ge85–H83": 53, "H87–Ge85–H83": 62, "Si5–H83–Ge85": 118, "Ge85–H86–H87": 73, "Ge85–H87–H86": 61}, "imaginary_wavenumber_per_cm": 1145, "stiff_vibrations_per_cm": [1603, 2062, 2110, 2134, 2146, 2153, 2158], "bonded_neighbours_Å": {"Si5": "H83 1.49, Si2 2.34, Si3 2.35, Si17 2.35", "H83": "Si5 1.49", "Ge85": "H88 1.53, H89 1.53, H86 1.56, H87 1.70", "H86": "Ge85 1.56", "H87": "Ge85 1.70"}, "loewdin_charges_e": {"Si5": 0.14, "H83": -0.06, "Ge85": 0.05, "H86": 0.08, "H87": 0.09, "mean of all atoms": 0.04}, "gap_eV": {"r²SCAN+rVV10": 2.06, "HSE06-D3(BJ)": 2.5}, "dipole_e_Å": 0.0}, {"state": "intermediate 1", "is": "a minimum", "energy_eV": 1.42, "lengths_Å": {"Ge85–Si5": 4.02, "Ge85–H83": 3.1, "H87–H86": 0.79, "Ge85–H86": 1.91, "Ge85–H87": 1.99, "Si5–H83": 1.49}}, {"state": "intermediate 2", "is": "a minimum", "energy_eV": 1.41, "lengths_Å": {"Ge85–Si5": 3.91, "Ge85–H83": 3.1, "H87–H86": 0.79, "Ge85–H86": 1.91, "Ge85–H87": 1.99, "Si5–H83": 1.5}}, {"state": "saddle 2", "is": "a saddle", "energy_eV": 1.64, "lengths_Å": {"Ge85–Si5": 3.58, "Ge85–H83": 2.61, "H87–H86": 0.75, "Ge85–H86": 2.77, "Ge85–H87": 2.72, "Si5–H83": 1.51}, "angles_deg": {"H86–Ge85–Si5": 74, "H87–Ge85–Si5": 85, "H83–Si5–Ge85": 40, "H86–Ge85–H83": 52, "H87–Ge85–H83": 63, "Si5–H83–Ge85": 119, "Ge85–H86–H87": 78, "Ge85–H87–H86": 86}, "imaginary_wavenumber_per_cm": 217, "stiff_vibrations_per_cm": [1887, 1900, 2076, 2152, 2159, 4316], "bonded_neighbours_Å": {"Si5": "H83 1.51, Si2 2.34, Si3 2.34, Si17 2.35", "H83": "Si5 1.51", "Ge85": "H89 1.59, H88 1.59", "H86": "H87 0.75", "H87": "H86 0.75"}, "loewdin_charges_e": {"Si5": 0.16, "H83": -0.07, "Ge85": 0.18, "H86": 0.03, "H87": 0.06, "mean of all atoms": 0.04}, "gap_eV": {"r²SCAN+rVV10": 2.0, "HSE06-D3(BJ)": 2.49}, "dipole_e_Å": -0.07}, {"state": "intermediate 3", "is": "a minimum", "energy_eV": 1.02, "lengths_Å": {"Ge85–Si5": 2.88, "Ge85–H83": 1.72, "H87–H86": 0.74, "Ge85–H86": 4.18, "Ge85–H87": 3.44, "Si5–H83": 1.63}}, {"state": "intermediate 4", "is": "a minimum", "energy_eV": 1.02, "lengths_Å": {"Ge85–Si5": 2.88, "Ge85–H83": 1.73, "H87–H86": 0.74, "Ge85–H86": 5.19, "Ge85–H87": 4.69, "Si5–H83": 1.63}}, {"state": "saddle 3", "is": "a saddle", "energy_eV": 1.22, "lengths_Å": {"Ge85–Si5": 2.65, "Ge85–H83": 1.55, "H87–H86": 0.74, "Ge85–H86": 5.36, "Ge85–H87": 4.99, "Si5–H83": 2.22}, "angles_deg": {"H86–Ge85–Si5": 118, "H87–Ge85–Si5": 123, "H83–Si5–Ge85": 36, "H86–Ge85–H83": 62, "H87–Ge85–H83": 68, "Si5–H83–Ge85": 87, "Ge85–H86–H87": 57, "Ge85–H87–H86": 116}, "imaginary_wavenumber_per_cm": 573, "stiff_vibrations_per_cm": [2026, 2073, 2097, 2145, 2146, 4411], "bonded_neighbours_Å": {"Si5": "Si2 2.34, Si3 2.34, Si17 2.37, Ge85 2.65", "H83": "Ge85 1.55", "Ge85": "H89 1.54, H88 1.54, H83 1.55, Si5 2.65", "H86": "H87 0.74", "H87": "H86 0.74"}, "loewdin_charges_e": {"Si5": 0.16, "H83": -0.01, "Ge85": 0.08, "H86": 0.03, "H87": 0.04, "mean of all atoms": 0.04}, "gap_eV": {"r²SCAN+rVV10": 2.03, "HSE06-D3(BJ)": 2.46}, "dipole_e_Å": 0.0}, {"state": "the path's end", "is": "a minimum", "energy_eV": -0.25, "lengths_Å": {"Ge85–Si5": 2.39, "Ge85–H83": 1.52, "H87–H86": 0.74, "Ge85–H86": 4.95, "Ge85–H87": 4.46, "Si5–H83": 3.36}, "stiff_vibrations_per_cm": [2114, 2125, 2142, 2146, 2160, 4406], "bonded_neighbours_Å": {"Si5": "Si2 2.34, Si3 2.35, Si17 2.36, Ge85 2.39", "H83": "Ge85 1.52", "Ge85": "H83 1.52, H89 1.53, H88 1.53, Si5 2.39", "H86": "H87 0.74", "H87": "H86 0.74"}, "loewdin_charges_e": {"Si5": 0.03, "H83": -0.04, "Ge85": 0.24, "H86": 0.03, "H87": 0.04, "mean of all atoms": 0.04}, "gap_eV": {"r²SCAN+rVV10": 2.05, "HSE06-D3(BJ)": 2.49}, "dipole_e_Å": -0.02}, {"state": "the surface after the step", "is": "a minimum", "lengths_Å": {"Ge85–Si5": 2.39, "Ge85–H83": 1.52, "Si5–H83": 3.36}, "stiff_vibrations_per_cm": [2110, 2123, 2142, 2148, 2157], "bonded_neighbours_Å": {"Si5": "Si2 2.34, Si3 2.35, Si17 2.36, Ge85 2.39", "H83": "Ge85 1.52", "Ge85": "H83 1.52, H89 1.53, H88 1.53, Si5 2.39"}, "loewdin_charges_e": {"Si5": 0.03, "H83": -0.04, "Ge85": 0.24, "mean of all atoms": 0.04}, "gap_eV": {"r²SCAN+rVV10": 2.05, "HSE06-D3(BJ)": 2.49}, "band_edges_from_the_vacuum_eV": {"r²SCAN+rVV10": {"highest_filled": -5.31, "lowest_empty": -3.26}, "HSE06-D3(BJ)": {"highest_filled": -5.55, "lowest_empty": -3.06}}, "dipole_e_Å": -0.02}, {"state": "the leaving gas", "is": "a molecule of H₂", "lengths_Å": {"H87–H86": 0.74}, "stiff_vibrations_per_cm": [4432], "bonded_neighbours_Å": {"H86": "H87 0.74", "H87": "H86 0.74"}, "loewdin_charges_e": {"H86": 0.04, "H87": 0.04, "mean of all atoms": 0.04}, "homo_lumo_gap_eV": {"r²SCAN+rVV10": 10.91, "HSE06-D3(BJ)": 11.49}}]}, "structures": {"about": "Positions in Å of the reacting groups and the atoms that hold them, with the vacuum along +z. The slab is periodic in its plane, so two bonded atoms may be printed a cell apart. The minima and saddles are r²SCAN+rVV10's.", "the path's start": "Si2 3.84 1.37 14.88; Si3 7.69 1.37 14.88; Si5 5.76 2.71 14.87; Si17 5.76 4.07 12.96; H83 5.76 3.61 16.06; Ge85 6.38 2.51 18.82; H86 7.71 2.76 18.11; H87 5.57 3.79 18.85; H88 5.61 1.44 18.07; H89 6.65 2.03 20.24", "saddle 1": "Si2 3.84 1.37 14.88; Si3 7.69 1.37 14.89; Si5 5.76 2.71 14.87; Si17 5.76 4.07 12.96; H83 5.74 3.62 16.06; Ge85 7.08 2.60 18.73; H86 7.47 3.87 17.91; H87 6.53 4.21 18.68; H88 5.61 2.29 18.45; H89 7.28 2.91 20.22", "saddle 2": "Si2 3.84 1.36 14.89; Si3 7.69 1.37 14.89; Si5 5.76 2.70 14.87; Si17 5.77 4.08 12.96; H83 5.77 3.62 16.06; Ge85 6.82 2.76 18.28; H86 5.80 5.28 17.74; H87 5.49 5.13 18.40; H88 5.62 1.80 17.90; H89 6.09 3.21 19.62", "saddle 3": "Si2 3.83 1.33 14.86; Si3 7.69 1.34 14.86; Si5 5.75 2.66 14.93; Si17 5.77 4.07 13.03; H83 6.61 4.25 16.22; Ge85 5.70 3.71 17.36; H86 8.09 8.46 18.06; H87 7.46 8.26 18.41; H88 6.03 2.21 17.50; H89 4.25 3.83 16.87", "the path's end": "Si2 3.84 1.35 14.85; Si3 7.68 1.36 14.87; Si5 5.76 2.70 14.91; Si17 5.76 4.09 13.01; H83 6.09 5.10 17.24; Ge85 5.64 3.65 17.11; H86 7.82 7.95 18.21; H87 7.29 7.54 18.53; H88 6.52 2.78 18.00; H89 4.20 3.55 17.62"}, "run_times": ["relaxations with the learned potential PET-MAD and D3(BJ) (84 atoms): 15 s on 8 vCPUs (Intel Xeon).", "search for the step's paths with the learned potential PET-MAD and D3(BJ) (89 atoms): 1,937 s on 16 vCPUs (AMD EPYC).", "r²SCAN+rVV10 relaxation in our DFT code, with the learned potential PET-MAD choosing the steps, 3 runs (84 to 89 atoms): 42 to 53 s each on 16 vCPUs (AMD EPYC).", "r²SCAN+rVV10 single point in our DFT code, with a search for lower electronic states, 12 runs (84 to 89 atoms): 51 to 121 s each on 16 vCPUs (AMD EPYC, Intel Xeon).", "r²SCAN+rVV10 relaxation of a molecule in our DFT code, with the learned potential PET-MAD choosing the steps, 2 runs (2 to 5 atoms): 18 to 22 s each on 8 vCPUs (AMD EPYC).", "r²SCAN+rVV10 single point of a molecule in our DFT code, with a search for lower electronic states, 2 runs (2 to 5 atoms): 19 to 27 s each on 8 vCPUs (AMD EPYC).", "r²SCAN+rVV10 search for saddles and their ends in our DFT code, with the learned potential PET-MAD choosing the steps (89 atoms): 1,983 s on 16 vCPUs (AMD EPYC).", "rev-vdW-DF2 single point of a molecule in our DFT code, with a search for lower electronic states, 2 runs (2 to 5 atoms): 11 to 17 s each on 8 vCPUs (AMD EPYC).", "RPBE single point of a molecule in our DFT code, with a search for lower electronic states, 2 runs (2 to 5 atoms): 6 to 10 s each on 8 vCPUs (AMD EPYC).", "HSE06-D3(BJ) single point of a molecule in our DFT code, with a search for lower electronic states, 2 runs (2 to 5 atoms): 14 to 16 s each on 8 vCPUs (AMD EPYC).", "ωB97M-V single point of a molecule in our DFT code, with a search for lower electronic states, 2 runs (2 to 5 atoms): 36 to 46 s each on 8 vCPUs (AMD EPYC).", "rev-vdW-DF2 single point in our DFT code, with a search for lower electronic states (84 atoms): 49 s on 16 vCPUs (AMD EPYC).", "RPBE single point in our DFT code, with a search for lower electronic states (84 atoms): 36 s on 16 vCPUs (AMD EPYC).", "HSE06-D3(BJ) single point in our DFT code, with a search for lower electronic states (84 atoms): 17 s on one H200.", "ωB97M-V single point in our DFT code, with a search for lower electronic states (84 atoms): 42 s on one H200.", "rev-vdW-DF2 single points on 6 structures in our DFT code, with a search for lower electronic states (89 atoms): 348 s on 16 vCPUs (AMD EPYC).", "RPBE single points on 6 structures in our DFT code, with a search for lower electronic states (89 atoms): 276 s on 16 vCPUs (AMD EPYC).", "HSE06-D3(BJ) single points on 6 structures in our DFT code, with a search for lower electronic states (89 atoms): 90 s on one H200.", "ωB97M-V single points on 6 structures in our DFT code, with a search for lower electronic states (89 atoms): 273 s on one H200.", "r²SCAN+rVV10 force constants by finite differences in our DFT code, 7 runs (84 to 89 atoms): 339 to 708 s each on 16 vCPUs (AMD EPYC).", "r²SCAN+rVV10 force constants by finite differences in our DFT code, 2 runs (2 to 5 atoms): 29 to 53 s each on 8 vCPUs (AMD EPYC).", "single points of a molecule or a capped cluster in HSE06-D3(BJ), ωB97M-V, r²SCAN+rVV10, in a triple-zeta basis, in our DFT code, 9 runs (2 to 19 atoms): 4 to 18 s each on 8 vCPUs (AMD EPYC).", "CCSD(T) of a molecule or a capped cluster in a triple-zeta basis, with MP2 in a quadruple-zeta one, in our DFT code, 3 runs (2 to 14 atoms): 5 to 56 s each on 8 vCPUs (AMD EPYC).", "CCSD(T) of a molecule or a capped cluster in a triple-zeta basis, with MP2 in a quadruple-zeta one, in our DFT code, 6 runs (17 to 19 atoms): 34 to 82 s each on 16 vCPUs (AMD EPYC)."]}